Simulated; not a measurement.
{"formula": "SrEuTiO4", "space_group": "I4mm", "property": "band gap", "method": {"name": "HSE06, without phonons or spin–orbit coupling", "program": "our DFT code", "known_error": "In our tests on three rock-salt chalcogenides of divalent europium, HSE06's gap was 1 to 1.5 eV narrower than the measured one, and we have no test on its other compounds."}, "notes": ["Whether the gap is direct is judged in the zone of the magnetic cell, which is twice as large as the crystal's primitive cell and folds its bands.", "With divalent europium this gap depends on the code: VASP's is usually about 0.3 eV narrower than our DFT code's.", "HSE06 with spin–orbit coupling isn't set up here for magnets.", "The remaining notes are on the crystal's structure and ground state.", "r²SCAN can make the volume of a compound of divalent Eu 5% too small.", "r²SCAN puts europium's filled 4f states too high, so the real gap may be much wider than r²SCAN's.", "r²SCAN can choose the wrong magnetic order, or give one to a crystal that really has none."], "structure": {"cell": {"a": 3.887, "c": 12.443}, "sites": [["Sr", "2a", 0, 0, 0], ["Eu", "2a", 0, 0, 0.2885], ["Ti", "2a", 0, 0, 0.6454], ["O", "2a", 0, 0, 0.4841], ["O", "2a", 0, 0, 0.8057], ["O", "4b", 0, 0.5, 0.1475]], "relaxed_in": "r²SCAN", "starting_structure": "a calculated one, made by putting other elements into a structure from the Materials Project or the Crystallography Open Database and relaxing it with the learned potential PET-OMat"}, "values": {"band_gap_eV": 0.68, "gap_type": "indirect", "least_direct_gap_eV": 0.78, "band_gap_with_spin_orbit_eV": null}, "ground_state": {"method": "r²SCAN", "program": "our DFT code", "energy_above_hull_meV_per_atom": 0, "band_gap_eV": 0.14, "magnetic_order": "antiferromagnetic"}, "run_times": {"this_property": ["Our DFT code, HSE06 single point with band energies, 2 runs (14 atoms, 36 k-points, spin-polarised): 19 s (bands at 3 k-points) and 55 s (bands at 4 k-points) on 16 vCPUs.", "Our DFT code, PBEsol+U single point (14 atoms, 3×3×3 k-mesh, spin-polarised): 11 s on 4 vCPUs (Intel Xeon).", "Our DFT code, HSE06 single point (14 atoms, 36 k-points, spin-polarised): 29 s on 16 vCPUs (Intel Xeon).", "Together these used 28 vCPU-minutes."]}}